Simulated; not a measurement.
{"formula": "BaTeSe", "space_group": "C2", "property": "spontaneous polarisation and its reversal", "method": {"name": "r²SCAN+rVV10, with a search for a non-polar structure from which the Berry phase could be followed, at 0 K", "program": "The DFT code, with our own scripts for that search", "known_error": "In our tests on eight crystals a second program repeated the reference's energy within about 4 meV per atom, but those references all had sound paths to their crystals, and lay less than 200 meV per atom above them."}, "notes": ["The reference was relaxed with its symmetry held, and is given with its own axes, origin and order of sites.", "Of six far references that were found, DFT was given only the two that a learned potential, PET-OMat, chose after relaxing each itself. No value here is the potential's.", "References were sought only in the crystal's primitive cell. An antipolar order that needs a larger cell wasn't tried, and could lie far lower, even below the crystal.", "The values leave out spin–orbit coupling.", "The remaining notes are on the crystal's structure and ground state.", "Without spin–orbit coupling, a narrow gap in r²SCAN+rVV10 of a compound of Sb, Te, Hg or Tl can be too wide as well as too narrow."], "caution": "Some of these results are doubtful; see the notes after them.", "structure": {"cell": {"a": 10.221, "b": 5.097, "c": 9.586, "beta": 117.81}, "sites": [["Ba", "2a", 0, 0, 0], ["Ba", "2b", 0, 0.2473, 0.5], ["Te", "4c", 0.1576, 0.4973, 0.279], ["Se", "4c", 0.1509, 0.7379, 0.7793]], "relaxed_in": "r²SCAN+rVV10", "starting_structure": "a calculated one from the Alexandria database"}, "values": {"spontaneous_polarisation_μC_per_cm2": null, "switching_barrier_upper_bound_meV_per_atom": null, "polar_well_depth_upper_bound_meV_per_atom": 19.0, "ideal_switching_field_upper_bound_MV_per_cm": null, "reference_energy_above_the_crystal_meV_per_atom": 19.0, "reference_structure": {"space_group": "F222", "cell": {"a": 5.104, "b": 9.978, "c": 17.152}, "sites": [["Ba", "4a", 0, 0, 0], ["Ba", "4c", 0.25, 0.25, 0.25], ["Te", "8g", 0, 0, 0.361], ["Se", "8h", 0.25, 0.25, 0.6099]]}}, "ground_state": {"method": "r²SCAN+rVV10", "program": "dft", "energy_above_hull_meV_per_atom": 101, "magnetic_order": "none"}, "notes_on_the_results": {"notes": ["No polarisation or barrier is given. The reference is a non-polar structure halfway to the reversed crystal, but it has no gap, or one under 0.15 eV, in r²SCAN+rVV10 (whose gaps are usually too narrow). Each atom is taken straight to a nearby place of its kind in the reversed copy, so routes on which a group turns far, and most on which layers slide, aren't tried.", "The search went on to far references, which take a large shear, or a shift of over 1.2 Å for some atom or 0.56 Å as a root mean square. Their paths' values are printed only for comparison, since a real crystal may well not switch by so long a route.", "A far one, in space group Imma, lies 56.2 meV per atom above the crystal. Its unrelaxed path's barrier is 109 meV per atom, and it carries 2.5 μC/cm².", "A far one, in space group P2/m, lies 86.5 meV per atom above the crystal. It gives no polarisation, since it has no gap, or one under 0.15 eV, in r²SCAN+rVV10 (whose gaps are usually too narrow)."]}, "run_times": {"this_property": ["r²SCAN+rVV10 relaxation, 3 runs (6 atoms): from 6 s (80 k-points, 2 steps) to 48 s (96 k-points, 7 steps) on 4 vCPUs, summing to 74 s.", "r²SCAN+rVV10 relaxation, 6 runs (6 atoms): from 7 s (160 k-points, 6 steps) to 34 s (500 k-points, 5 steps) on 16 vCPUs, summing to 99 s.", "The learned potential PET-OMat, screening of polarisation-switching paths (6 atoms, 6 paths): 25 s on 4 vCPUs (AMD EPYC).", "r²SCAN+rVV10 single point with band energies, 3 runs (6 atoms): from 6 s (108 k-points, bands at 276 k-points) to 22 s (196 k-points, bands at 276 k-points) on 16 vCPUs, summing to 38 s.", "r²SCAN+rVV10 single point with band energies (6 atoms, 135 k-points, bands at 8 k-points): 6 s on 4 vCPUs (AMD EPYC).", "r²SCAN+rVV10 single point with Berry-phase polarisation (6 atoms, 7×7×7 k-mesh): 10 s on 4 vCPUs (AMD EPYC).", "r²SCAN+rVV10 single point with Berry-phase polarisation, 9 runs (6 atoms, 7×7×7 k-mesh): 6 to 18 s each on 16 vCPUs, summing to 88 s.", "Together these used 68 vCPU-minutes."]}}